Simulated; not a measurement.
{"formula": "Li2Fe3(P2O7)2", "space_group": "P2_1/c", "property": "refractive index and optical absorption", "method": {"name": "r²SCAN+U by independent particles, moved to HSE06's gap, without excitons, local fields, phonons or spin–orbit coupling", "program": "dft", "known_error": "We have no test on magnets, and in our tests on 54 other crystals with direct gaps over 1.2 eV, it missed the refractive index measured below the gap by 3% on average."}, "notes": ["In a magnet one shift for all transitions is crude, and those within an ion's own shell, which colour many such crystals, are missing.", "The onsets share the error of HSE06's gap. In our tests on 44 magnetic insulators of 3d metals, HSE06 missed the measured gap, mostly an edge of absorption, by 0.7 eV on average, and was usually too wide.", "Coordinates of k are in the reciprocal axes of the conventional cell.", "The remaining notes are on the crystal's structure and ground state.", "In our tests on oxides, the gap in r²SCAN with a U missed measured ones by 0.5 eV on average, and was about as often too wide as too narrow.", "r²SCAN+U can choose the wrong magnetic order, or give one to a crystal that really has none."], "caution": "The crystal's structure or ground state is in some doubt; see the notes after the results.", "structure": {"cell": {"a": 7.319, "b": 7.884, "c": 9.459, "beta": 109.38}, "sites": [["Li", "4e", 0.2984, 0.089, 0.8721], ["Fe", "2a", 0, 0, 0], ["Fe", "4e", 0.1959, 0.1206, 0.5227], ["P", "4e", 0.115, 0.7081, 0.8035], ["P", "4e", 0.4048, 0.0424, 0.2763], ["O", "4e", 0.0177, 0.211, 0.8607], ["O", "4e", 0.0386, 0.5823, 0.8925], ["O", "4e", 0.1499, 0.6204, 0.3783], ["O", "4e", 0.2896, 0.104, 0.1179], ["O", "4e", 0.3175, 0.6404, 0.7997], ["O", "4e", 0.3842, 0.1621, 0.3952], ["O", "4e", 0.3875, 0.494, 0.2067]], "relaxed_in": "r²SCAN+U (U = 2.5 eV on Fe)", "starting_structure": "a calculated one from the Materials Project"}, "values": {"refractive_index_at_long_wavelengths": 1.68, "electronic_permittivity": 2.82, "refractive_index_at_589_nm": 1.69, "refractive_index_at_589_nm_by_polarisation": {"along b": 1.69, "nearly perpendicular to the bc plane": 1.69, "at 4° from c": 1.7}, "birefringence_at_long_wavelengths": 0.015, "birefringence_at_589_nm": 0.016, "abbe_number": 59, "onset_of_direct_absorption_at_1_per_μm_eV": 4.66, "onset_above_band_gap_eV": 0.66, "onset_of_direct_absorption_at_10_per_μm_eV": 6.6, "direct_absorption_at_589_nm_per_μm": 0, "efficiency_of_an_ideal_solar_cell_0.5_μm_thick_by_direct_absorption_percent": 0.0}, "ground_state": {"method": "r²SCAN+U", "program": "dft", "energy_above_hull_meV_per_atom": 0, "magnetic_order": "antiferromagnetic"}, "notes_on_the_results": {"notes": ["Every transition is moved up by 0.66 eV, which makes the least direct gap 4.00 eV, as in HSE06. That is also its band gap.", "The transition across r²SCAN+U's least direct gap, at the zone-boundary point k = (0, 0.5, 0), is forbidden or nearly so: its Kane energy 2|p|²/m is under 0.01 eV. No transition at that point up to 3.0 eV higher has a mean Kane energy of 1 eV.", "Direct absorption that is under 1 per μm, but can still matter in a thick piece, begins at the least direct gap of 4.00 eV.", "Some polarisation reaches 1 per μm at 4.14 eV, and each has done so by 5.30 eV. But they don't all reach it at once until 5.60 eV.", "The remaining notes are on the crystal's structure and ground state.", "Learned potentials relaxed some other structures of this formula and put them higher, and DFT didn't calculate them, so one may still be lower."]}, "run_times": {"this_property": ["HSE06 single point with band energies (46 atoms, 12 k-points, bands at 7 k-points, spin-polarised): 3.1 min on 16 vCPUs (AMD EPYC).", "r²SCAN+U single point with independent-particle optics (46 atoms, 80 k-points, 307 bands, k·p interpolation between the k-points, spin-polarised): 3.9 min on 16 vCPUs (AMD EPYC).", "r²SCAN+U single point with independent-particle optics (46 atoms, 80 k-points, 1 k-point for the optics, 97 empty bands, spin-polarised): 4.3 min on 16 vCPUs (AMD EPYC).", "Together these used 3.0 vCPU-hours."]}}